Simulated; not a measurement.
{"formula": "CsRbYb2Bi2", "space_group": "P4mm", "property": "effective masses", "method": {"name": "r²SCAN+rVV10 without spin–orbit coupling or phonons, as the bare bands' conductivity masses, averaged over each edge's carriers at 300 K", "program": "The DFT code and BoltzTraP2 26.3.1"}, "notes": ["A carrier's mass is the harmonic mean over directions.", "The distance to the next band is the least at one k-point, among the states within 0.1 eV of the edge.", "Spin–orbit coupling on its heavy atoms can change the masses markedly.", "Values are capped at 50 mₑ. A heavier mass is only rough, and the interpolation's noise can make it far too light.", "Coordinates of k are in the reciprocal axes of the conventional cell.", "The remaining notes are on the crystal's structure and ground state.", "r²SCAN binds trivalent Yb too weakly, by about 0.6 eV for each Yb atom beyond its usual error, and divalent YbCl₂ by 0.4, in our tests against measurement.", "r²SCAN puts ytterbium's filled 4f states too high, so the real gap may be much wider than r²SCAN's.", "With spin–orbit coupling a gap in r²SCAN+rVV10 is usually too narrow, so it needn't be nearer the real one than the gap without."], "caution": "Some of these results are doubtful; see the notes after them.", "values": {"electron_mass_mₑ": 0.46, "electron_masses_by_direction_mₑ": {"in the ab plane": 0.43, "along c": 0.54}, "electron_density_of_states_mass_mₑ": 0.54, "effective_density_of_conduction_states_at_300_K_per_cm3": 9.9e+18, "conduction_bottom_at": "Γ", "distance_to_the_next_conduction_band_eV": 0.24, "hole_mass_mₑ": "over 50", "hole_masses_by_direction_mₑ": {"in the ab plane": "over 50", "along c": "over 50"}, "hole_density_of_states_mass_mₑ": "over 50", "valence_top_at": "A", "distance_to_the_next_valence_band_eV": 0.0}, "structure": {"cell": {"a": 5.376, "c": 8.826}, "sites": [["Cs", "1a", 0, 0, 0], ["Rb", "1b", 0.5, 0.5, 0.2726], ["Yb", "2c", 0.5, 0, 0.6337], ["Bi", "1a", 0, 0, 0.438], ["Bi", "1b", 0.5, 0.5, 0.831]], "relaxed_in": "r²SCAN+rVV10", "starting_structure": "a calculated one from the Open Quantum Materials Database"}, "ground_state": {"method": "r²SCAN+rVV10", "program": "dft", "energy_above_hull_meV_per_atom": 3, "magnetic_order": "none"}, "notes_on_the_results": {"notes": ["Holes, whose edge lies at A: 100 mₑ in the ab plane and 1300 along c, with a harmonic mean of 140. Their density-of-states mass, with all bands and valleys, is 89 mₑ. At the edge's own wavevector, the next band lies 0.01 eV lower. Among the states within 0.1 eV of the edge, that vertical distance falls to zero.", "HSE06 puts the valence top near k = (0.2, 0.2, 0), so the holes' masses may differ from these.", "The gap of these bands, 0.16 eV, is well under HSE06's, 1.31, so their edges may be other states than the real ones, or have other shapes.", "A check of the slopes at some points suggests that the interpolation makes the holes about 13% too heavy.", "r²SCAN+rVV10 puts ytterbium's filled 4f states too high, so the holes here may be theirs where a real crystal's aren't.", "The remaining notes are on the crystal's structure and ground state.", "Spin–orbit coupling takes the ground state's density of states at the Fermi level from 0.00 to 4.57 per eV per atom."], "on_the_method": {"known_error": "We have no test on bands as narrow as its holes', whose masses depend strongly on the functional, and whose real carriers often hop as small polarons."}}, "run_times": {"this_property": ["r²SCAN+rVV10 single point with band energies, 4 runs (6 atoms, 96 k-points): from 10 s (bands at 1 k-point) to 49 s (bands at 89 k-points) on 4 vCPUs (Intel Xeon), summing to 1.8 min.", "r²SCAN+rVV10 single point with band energies, 3 runs (6 atoms, 96 k-points): from 7 s (bands at 104 k-points) to 47 s (bands at 320 k-points) on 16 vCPUs, summing to 67 s.", "BoltzTraP2, band interpolation and Boltzmann transport (6 atoms, 16 bands, 249 irreducible k-points): 11 s on 4 vCPUs (Intel Xeon).", "Together these used 26 vCPU-minutes."]}}